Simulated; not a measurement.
{"formula": "C7H7ClCoN2O4", "space_group": "C2/c", "property": "effective masses", "method": {"name": "r²SCAN+rVV10 without spin–orbit coupling or phonons, as the bare bands' conductivity masses, averaged over each edge's carriers at 300 K", "program": "The DFT code and BoltzTraP2 26.3.1", "known_error": "We have no test on magnets or on bands as narrow as its electrons' and holes', whose masses depend strongly on the functional, and whose real carriers often hop as small polarons."}, "notes": ["A carrier's mass is the harmonic mean over directions.", "The distance to the next band is the least at one k-point, among the states within 0.1 eV of the edge.", "A density-of-states mass is that of one band with both spins which would hold as many carriers.", "The moments are held in their order, which a real crystal may have lost at 300 K. Another order, even of nearly the same energy, can halve or double a heavy mass.", "Values are capped at 50 mₑ. A heavier mass is only rough, and the interpolation's noise can make it far too light.", "Coordinates of k are in the reciprocal axes of the conventional cell.", "The remaining notes are on the crystal's structure and ground state.", "Without a U, the gap in r²SCAN+rVV10 of a compound with moments on an open d shell can be several times too narrow.", "r²SCAN+rVV10 can choose the wrong magnetic order, or give one to a crystal that really has none."], "caution": "Some of these results are doubtful; see the notes after them.", "structure": {"cell": {"a": 7.548, "b": 16.246, "c": 7.995, "beta": 115.07}, "sites": [["Co", "4a", 0, 0, 0], ["C", "4e", 0, 0.3761, 0.25], ["C", "8f", 0.0098, 0.2468, 0.3387], ["C", "8f", 0.0475, 0.3576, 0.5707], ["C", "8f", 0.2256, 0.4146, 0.6538], ["O", "8f", 0.1779, 0.0741, 0.4377], ["O", "8f", 0.2444, 0.057, 0.1901], ["N", "8f", 0.0156, 0.328, 0.39], ["H", "4e", 0, 0.4424, 0.25], ["H", "8f", 0.0212, 0.1972, 0.4324], ["H", "8f", 0.0827, 0.3897, 0.9353], ["H", "8f", 0.073, 0.304, 0.6599], ["Cl", "4e", 0, 0.8983, 0.25]], "relaxed_in": "r²SCAN+rVV10", "starting_structure": "a measured one from the Crystallography Open Database"}, "values": {"electron_mass_mₑ": 11, "electron_masses_by_direction_mₑ": {"along c": 3.8, "normal to the bc plane": "over 50", "along b": "over 50"}, "electron_mass_within_layers_mₑ": 7.4, "electron_density_of_states_mass_mₑ": 8.0, "effective_density_of_conduction_states_at_300_K_per_cm3": 5.7e+20, "conduction_bottom_at": "zone-boundary point k = (0, 1, 0)", "distance_to_the_next_conduction_band_of_its_spin_eV": 0.09, "distance_to_the_conduction_bottom_of_the_other_spin_eV": 1.47, "hole_mass_mₑ": 19, "hole_masses_by_direction_mₑ": {"at 2° from c": 7.0, "at 2° from the normal to the bc plane": "over 50", "along b": "over 50"}, "hole_mass_within_layers_mₑ": 13, "hole_density_of_states_mass_mₑ": 9.7, "effective_density_of_valence_states_at_300_K_per_cm3": 7.6e+20, "valence_top_at": "Γ", "distance_to_the_next_valence_band_of_its_spin_eV": 0.0, "distance_to_the_valence_top_of_the_other_spin_eV": 0.45}, "ground_state": {"method": "r²SCAN+rVV10", "program": "dft", "energy_above_hull_meV_per_atom": 206, "magnetic_order": "ferromagnetic", "kind_of_order_is_decided_in_this_method": false}, "notes_on_the_results": {"notes": ["The conduction band comes within 0.02 eV of its bottom at Γ too.", "Electrons, whose edge lies at the zone-boundary point k = (0, 1, 0): 3.79 mₑ along c, 140 normal to the bc plane and 2000 along b, with a harmonic mean of 11.1. Within the layers the mass runs from 3.79 mₑ along c to 140 normal to the bc plane, with a harmonic mean of 7.39, or 7.05 with the heavier counted as 50. Their band comes within 0.02 eV of that edge at Γ, where the gap counts as direct. Their density-of-states mass, that of one band with both spins which would hold as many carriers as all their valleys do, is 8.04 mₑ. At the edge's own wavevector, the next band of its spin lies 0.30 eV higher. Among the states within 0.1 eV of the edge, that vertical distance falls to about 0.09 eV. The other spin's edge lies about 1.47 eV higher.", "Holes, whose edge lies at Γ: 7.01 mₑ at 2° from c, 86 at 2° from the normal to the bc plane and 1300 along b, with a harmonic mean of 19.3. Within the layers the mass runs from 7.01 mₑ at 2° from c to 86 at 2° from the normal to the bc plane, with a harmonic mean of 13.0, or 12.3 with the heavier counted as 50. Their density-of-states mass, that of one band with both spins which would hold as many carriers as all their valleys do, is 9.72 mₑ. At the edge's own wavevector, the next band of its spin lies 0.09 eV lower. Among the states within 0.1 eV of the edge, that vertical distance falls to zero. The other spin's edge lies about 0.45 eV lower.", "The gap of these bands, 1.65 eV, is well under HSE06's, 4.41, but HSE06 can overstate the gaps of such compounds, so either may be the nearer.", "The remaining notes are on the crystal's structure and ground state.", "The magnetic order is undecided, since the lowest states are too close to rank with confidence."]}, "run_times": {"this_property": ["r²SCAN+rVV10 single point with band energies, 6 runs (44 atoms, 144 k-points, spin-polarised): from 42 s (bands at 1 k-point) to 5.1 min (bands at 320 k-points) on 16 vCPUs (AMD EPYC), summing to 11 min.", "BoltzTraP2, band interpolation and Boltzmann transport (44 atoms, 7 bands, 436 irreducible k-points): 6 s on 4 vCPUs (Intel Xeon).", "Together these used 3.1 vCPU-hours."]}}